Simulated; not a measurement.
{"formula": "C3H9N9O2", "space_group": "P2_1", "property": "effective masses", "method": {"name": "r²SCAN+rVV10 without spin–orbit coupling or phonons, as the bare bands' conductivity masses, averaged over each edge's carriers at 300 K", "program": "The DFT code and BoltzTraP2 26.3.1"}, "notes": ["A carrier's mass is the harmonic mean over directions.", "The distance to the next band is the least at one k-point, among the states within 0.1 eV of the edge.", "A density-of-states mass gives the effective density of states at 300 K, and can lie under the conductivity mass where a band isn't parabolic.", "Values are capped at 50 mₑ. A heavier mass is only rough, and the interpolation's noise can make it far too light.", "Coordinates of k are in the reciprocal axes of the conventional cell.", "The remaining notes are on the crystal's structure and ground state.", "In a crystal of molecules, the gap in r²SCAN+rVV10 was typically 35 to 45% narrower than by G₀W₀ in our tests."], "structure": {"cell": {"a": 3.529, "b": 8.186, "c": 13.68, "beta": 93.52}, "sites": [["C", "2a", 0.0108, 0, 0.3151], ["C", "2a", 0.4025, 0.6605, 0.1181], ["C", "2a", 0.3814, 0.9501, 0.5549], ["H", "2a", 0.1103, 0.4544, 0.08], ["H", "2a", 0.1343, 0.6047, 0.9876], ["H", "2a", 0.1619, 0.9647, 0.6069], ["H", "2a", 0.3918, 0.5, 0.2295], ["H", "2a", 0.3643, 0.3904, 0.864], ["H", "2a", 0.3687, 0.188, 0.7427], ["H", "2a", 0.466, 0.3365, 0.4294], ["H", "2a", 0.4584, 0.8408, 0.0182], ["H", "2a", 0.5694, 0.0555, 0.5581], ["O", "2a", 0.0937, 0.7568, 0.8837], ["O", "2a", 0.1769, 0.3017, 0.2618], ["N", "2a", -0.0017, 0.7083, 0.7971], ["N", "2a", 0.0408, 0.8081, 0.4218], ["N", "2a", 0.0875, 0.3425, 0.6676], ["N", "2a", 0.0941, 0.5594, 0.7762], ["N", "2a", 0.1988, 0.0659, 0.3936], ["N", "2a", 0.2071, 0.9416, 0.4562], ["N", "2a", 0.2292, 0.558, 0.0537], ["N", "2a", 0.4863, 0.6115, 0.209], ["N", "2a", 0.4953, 0.8102, 0.0895]], "relaxed_in": "r²SCAN+rVV10", "starting_structure": "a measured one from the Crystallography Open Database"}, "values": {"electron_mass_mₑ": 14, "electron_masses_by_direction_mₑ": {"at 10° from c": 9.1, "along b": 16, "at 10° from the normal to the bc plane": 23}, "electron_density_of_states_mass_mₑ": 11, "effective_density_of_conduction_states_at_300_K_per_cm3": 8.8e+20, "conduction_bottom_at": "zone-boundary point k = (0.5, 0, 0)", "distance_to_the_next_conduction_band_eV": 0.0, "hole_mass_mₑ": 18, "hole_masses_by_direction_mₑ": {"along a": 6.6, "along b": "over 50", "normal to the ab plane": "over 50"}, "hole_density_of_states_mass_mₑ": 15, "effective_density_of_valence_states_at_300_K_per_cm3": 1.4e+21, "valence_top_at": "zone-boundary point k = (0, 0, 0.5)", "distance_to_the_next_valence_band_eV": 0.0}, "ground_state": {"method": "r²SCAN+rVV10", "program": "dft", "energy_above_hull_meV_per_atom": 296, "magnetic_order": "none"}, "notes_on_the_results": {"notes": ["Holes, whose edge lies at the zone-boundary point k = (0, 0, 0.5): 6.60 mₑ along a, 92 along b and 590 normal to the ab plane, with a harmonic mean of 18.3. Their density-of-states mass, with all bands and valleys, is 14.6 mₑ. At the edge's own wavevector, the next band lies 0.01 eV lower. Among the states within 0.1 eV of the edge, that vertical distance falls to zero."], "on_the_method": {"known_error": "We have no test on crystals of molecules or on bands as narrow as its electrons' and holes', whose masses depend strongly on the functional, and whose real carriers often hop as small polarons."}}, "run_times": {"this_property": ["r²SCAN+rVV10 single point with band energies, 5 runs (46 atoms, 36 k-points): from 13 s (bands at 14 k-points) to 49 s (bands at 320 k-points) on 16 vCPUs (AMD EPYC), summing to 2.7 min.", "BoltzTraP2, band interpolation and Boltzmann transport (46 atoms, 4 bands, 235 irreducible k-points): 3 s on 4 vCPUs (AMD EPYC).", "Together these used 44 vCPU-minutes."]}}